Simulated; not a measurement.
{"formula": "Sc3ZrCu8", "space_group": "P3m1", "property": "orbital make-up of the electronic states", "method": {"name": "r²SCAN, with Löwdin's projections of the states", "program": "our DFT code", "known_error": "In our tests on 61 crystals, our DFT code and VASP agreed within 0.05 eV on a centre and 1 point on a share nine times in ten, but another choice of orbitals often changes a share by 10 to 60% of itself, and typically moves a centre by 0.1 eV, or by 0.3 for an early metal's d and 0.7 for a metal's p."}, "notes": ["Our DFT code projects the states on free atoms' orbitals, made orthogonal by Löwdin's method, and our own script averages over energy, so counts and shares are approximate.", "A shell's centre is the mean energy of the middle 80% of its filled states, over all its element's atoms, and its marks are the means around their 10% and 90% points. Its count includes its share of the bonds, so a formally empty shell has one too.", "Energies are from the Fermi level, and states are counted down to −12 eV, or −17 for Sc 3d and Zr 4d. A shell may have gaps between its marks, so its centre is a mean and needn't be a level. Weight in a distant band can pull a mark far out, and the centre too.", "Densities of states are of both spins, and are converged to about 5%, except beside narrow peaks and in dips. Those at the Fermi level are averaged over about 0.1 eV, so beside a steep edge they take in its tail.", "The rest of the states lies in shells that aren't named, such as most elements' outer s, or in no orbital, as between the atoms. Most metals' empty p shells aren't projected on, so their neighbours' counts and shares take in part of that weight.", "The d shell of Sc is wide enough to take in part of the neighbours' states, so its weight in the filled states and at the Fermi level can be too high."], "values": {"filled_shells": {"Sc 3d": {"electrons_per_atom": 1.9, "centre_eV": -2.03, "lower_mark_eV": -4.8, "upper_mark_eV": -0.2}, "Zr 4d": {"electrons_per_atom": 3.4, "centre_eV": -2.07, "lower_mark_eV": -4.9, "upper_mark_eV": -0.2}, "Cu 3d": {"electrons_per_atom": 9.7, "centre_eV": -3.31, "lower_mark_eV": -4.4, "upper_mark_eV": -2.2}}, "states_at_the_fermi_level_per_eV_per_atom": 0.73, "mean_states_per_eV_per_atom_in_ranges_from_the_fermi_level": {"−1.5 to 0 eV": 0.57, "−0.3 to 0 eV": 0.75, "0 to 0.3 eV": 0.76, "0 to 1.5 eV": 0.86}, "shares_at_the_fermi_level_percent": {"Sc 3d": 37, "Zr 4d": 20, "Cu 3d": 12, "the rest": 30}, "states_at_the_fermi_level_per_eV_per_atom_of_its_element": {"Sc 3d": 1.08, "Zr 4d": 1.74, "Cu 3d": 0.13}}, "structure": {"cell": {"a": 5.012, "c": 8.132}, "sites": [["Sc", "1a", 0, 0, 0], ["Sc", "1a", 0, 0, 0.3892], ["Sc", "1b", "1/3", "2/3", 0.4928], ["Zr", "1b", "1/3", "2/3", 0.8827], ["Cu", "1c", "2/3", "1/3", 0.441], ["Cu", "1c", "2/3", "1/3", 0.9408], ["Cu", "3d", 0.499, 0.501, 0.1905], ["Cu", "3d", 0.8346, 0.1654, 0.6911]], "relaxed_in": "r²SCAN", "starting_structure": "a calculated one from the Alexandria database"}, "ground_state": {"method": "r²SCAN", "program": "our DFT code", "energy_above_hull_meV_per_atom": 30, "magnetic_order": "none"}, "notes_on_the_results": {"notes": ["Within 1.5 eV of the Fermi level the density of states, per eV and atom and averaged over about 0.1 eV, is highest (1.50) at +0.85 eV. It stays above half of that from +0.12 to +1.13 eV. Within 1.5 eV of the Fermi level it is lowest (0.29) at +1.40 eV."]}, "run_times": {"this_property": ["Our DFT code, r²SCAN single point with density of states (12 atoms, 320 k-points, 1,800-point k-mesh for the density of states): 50 s on 16 vCPUs (AMD EPYC)."]}}